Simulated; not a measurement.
{"material": "amorphous SiO₂/largely crystalline HfO₂ with an oxide layer of 75% Ba and 25% Tb", "family": "dipole layers between amorphous silica and largely crystalline hafnia", "design": {"dopant": "Tb", "codopant": "Ba", "share": 75}, "added_cations_1e14_per_cm2": {"Ba": 5.44, "Tb": 1.81}, "method": "Learned potentials made this structure. NEP89 quenched the two films, and PET-MAD relaxed them, and then, with every mass set to 25 u, melted the middle of the stack at 5000 K, held it at 3200 K for 4.5 ps, cooled it to 1400 K in 9 ps and then to 100 K, and relaxed it. r²SCAN in our DFT code at 500 eV (PAW, Γ point, dipole correction) then relaxed it for up to 12 steps, towards 0.12 eV/Å. Atoms tagged 0 stayed where the potentials put them, and those tagged 2 moved as one body. The undoped stacks' and crystalline oxides' values were calculated beforehand in our DFT code, with the same PAW files. A threshold shift is the vacuum step of a blank, which is the same stack with a layer of HfO₂, less this stack's. The learned potential is poor for open 4f shells, so it melted Y in place of Tb, and only the DFT relaxation tells the two apart. There Tb is trivalent, with its 4f electrons held in the core, so their levels are left out of the gap.", "check_against_measurements": "This method missed its check: for six elements, differences between mean shifts were 0.32 V off, where 0.25 was allowed and predicting no change gives 0.44. That supports a large change's direction, and not its size. The other quantities are unchecked. No measured shift was compared for Ba. No measured shift was compared for Tb.", "limits": "There is no silicon channel, gate metal or fixed charge, and the layer was put at the interface by hand. The potentials have no explicit long-range electrostatics. PET-MAD's energies favour large dipoles more than r²SCAN's do, so it probably exaggerates differences between layers. The slab's free faces can set its gap. The melt's height is fixed by an assumed volume for each oxide, which the added thickness mostly repeats.", "note": "This is one small glass. Its step scatters from glass to glass by 0.6 to 1.2 V, depending on the layer, so only the mean of many is a prediction. A state's shares are as our DFT code divides it among the atoms, and another division would give other shares.", "caution": "Some of these results are doubtful; see the notes after them.", "zero_of_the_shifts": "The blank only adds HfO₂ to HfO₂, which should shift nothing, yet its vacuum step lies 0.26 ± 0.05 V from that of the stack with no layer, for an unknown cause. So the zero of these shifts is unsure by about that much, and those from the blank were mostly more negative than the measured ones.", "threshold_shift_of_all_cells_V": {"mean": -1.059, "standard_error": 0.084, "cells": 127, "mean_from_the_stack_with_no_layer": -0.798}, "r2SCAN": {"vacuum_step_hafnia_less_silica_eV": -0.092, "slab_gap_eV": 4.215, "highest_filled_state_shares": {"O": 0.95, "Si": 0.0, "Hf": 0.04, "Ba": 0.0, "Tb": 0.0}, "lowest_empty_state_shares": {"O": 0.65, "Si": 0.23, "Hf": 0.02, "Ba": 0.08, "Tb": 0.02}, "threshold_shift_V": -1.325, "largest_force_left_eV_per_angstrom": 0.692, "dopants": {"Ba": {"effective_coordination_number": 5.4, "oxygen_bond_angstrom": 2.728, "share_of_its_oxygens_on_Si": 0.79, "share_of_its_oxygens_on_Hf": 0.45}, "Tb": {"effective_coordination_number": 6.22, "oxygen_bond_angstrom": 2.291, "share_of_its_oxygens_on_Si": 0.46, "share_of_its_oxygens_on_Hf": 0.85}}, "Si_O_Si_bridges": 38, "oxygens_on_one_Si": 20, "O_O_bonds": 0}, "structure_from_the_learned_potentials": {"cell_angstrom": [10.5, 10.5, 30.0], "elements": "O O O O O O Si O O O O O Si Si O O Si O O Si O O Si Si O O O Si O Si Si O O O O O Si O O O Si O O Si Si Si O Si Si Si Si Si O O Si Si O O O O O Si O O Si O O O O O O O Hf O Hf Hf O Hf Hf Hf O Hf O O O O O O O Hf Hf O Hf Hf O O O O Hf O O O Hf O O O O Hf O O O O O Hf O O O Hf Hf Hf O Hf O O O Hf Hf O O O O O O O O O O Hf Hf O O O Hf O Ba O Tb O Ba Ba O O Tb O O O O Ba Ba O Ba", "tags": "11011101000011110100001111110101011001101010001011111001111110011000000121112121222212212121211121221121211211122111211112222122112212222121112211111111111111111", "positions_angstrom": [[7.499, 2.382, 9.255], [2.038, 8.608, 11.856], [5.738, 10.232, 6.548], [5.668, 6.082, 13.343], [3.217, 6.42, 14.041], [4.675, 2.704, 9.725], [6.43, 6.566, 7.776], [10.058, 7.804, 11.919], [1.25, 0.537, 7.661], [0.655, 1.933, 5.541], [3.642, 8.702, 6.986], [6.142, 5.999, 9.298], [6.172, 2.186, 10.219], [4.98, 6.708, 10.335], [10.029, 1.429, 9.381], [5.622, 8.762, 13.866], [0.728, 7.141, 8.177], [2.257, 1.941, 9.659], [9.621, 7.134, 5.63], [8.644, 1.46, 8.515], [10.139, 5.967, 7.935], [3.02, 0.403, 5.868], [4.098, 5.561, 12.977], [9.784, 0.57, 13.104], [7.769, 7.473, 12.818], [8.591, 1.274, 12.241], [9.668, 7.215, 14.612], [0.146, 5.17, 17.01], [0.461, 9.756, 5.435], [6.144, 7.624, 12.902], [0.999, 1.764, 8.698], [4.149, 5.747, 11.314], [2.16, 6.698, 7.525], [0.845, 7.411, 9.752], [9.21, 3.862, 11.909], [4.944, 6.432, 7.062], [1.363, 0.512, 6.045], [6.672, 2.961, 11.558], [9.227, 9.624, 13.616], [7.773, 0.113, 8.289], [3.928, 1.163, 9.886], [8.379, 9.39, 6.119], [6.631, 9.413, 18.617], [7.14, 9.61, 7.176], [4.124, 10.233, 6.926], [3.674, 7.267, 7.697], [2.511, 10.45, 13.785], [10.28, 2.947, 6.526], [1.064, 7.371, 11.392], [9.243, 8.011, 13.335], [2.097, 10.202, 12.222], [8.084, 2.85, 12.451], [0.254, 4.046, 15.852], [0.056, 8.493, 7.582], [9.87, 8.713, 6.129], [2.468, 0.727, 15.294], [0.601, 0.389, 12.097], [1.282, 5.861, 11.778], [3.57, 4.047, 13.181], [6.327, 2.024, 16.292], [7.543, 3.015, 13.93], [9.252, 5.818, 6.578], [8.962, 2.128, 7.064], [5.775, 7.746, 11.285], [7.688, 1.808, 17.182], [9.746, 4.379, 5.934], [3.961, 7.389, 9.292], [6.796, 8.162, 7.839], [7.65, 5.815, 6.984], [4.055, 0.388, 8.419], [0.745, 3.134, 7.841], [3.209, 0.431, 11.282], [5.344, 6.676, 23.034], [8.783, 1.733, 20.932], [5.346, 0.237, 19.243], [8.924, 5.892, 19.192], [5.343, 2.792, 24.508], [5.319, 5.691, 19.264], [3.593, 4.088, 24.138], [1.899, 0.367, 19.024], [1.844, 2.792, 24.51], [7.095, 9.339, 24.135], [0.094, 0.309, 22.749], [7.093, 2.838, 22.553], [8.731, 3.045, 17.06], [5.346, 8.044, 24.506], [5.343, 10.484, 24.56], [0.208, 4.606, 18.576], [3.591, 2.837, 22.553], [1.959, 5.78, 19.195], [3.594, 9.338, 24.135], [7.113, 6.772, 18.94], [7.091, 4.088, 24.138], [10.451, 1.966, 16.33], [3.623, 9.723, 18.758], [2.009, 6.929, 20.875], [3.594, 0.31, 22.746], [6.901, 1.739, 18.68], [8.841, 6.674, 23.036], [0.097, 8.088, 22.549], [0.74, 1.919, 18.242], [8.832, 6.913, 20.916], [0.094, 9.336, 24.137], [0.159, 7.066, 19.087], [3.595, 5.56, 22.748], [6.238, 4.469, 17.898], [5.362, 1.618, 20.866], [1.843, 6.674, 23.033], [3.905, 1.843, 18.682], [1.915, 9.515, 20.691], [5.31, 9.476, 20.8], [8.844, 8.043, 24.506], [8.843, 10.485, 24.565], [7.159, 2.798, 20.493], [1.92, 4.254, 20.527], [1.598, 5.938, 16.927], [0.094, 2.836, 22.556], [7.098, 8.373, 20.367], [0.044, 8.569, 20.456], [3.586, 3.068, 20.403], [10.171, 1.492, 14.341], [5.345, 1.425, 23.035], [3.595, 8.087, 22.551], [1.843, 5.234, 24.561], [5.343, 5.234, 24.562], [4.915, 3.13, 17.332], [1.843, 1.424, 23.037], [8.845, 2.793, 24.51], [9.253, 6.001, 17.08], [5.438, 4.151, 20.551], [8.84, 5.234, 24.564], [7.092, 5.56, 22.748], [3.689, 6.984, 18.838], [7.097, 8.088, 22.55], [1.843, 8.042, 24.504], [7.096, 0.312, 22.747], [1.844, 10.483, 24.563], [3.581, 8.346, 20.46], [0.092, 4.088, 24.139], [1.986, 1.636, 20.702], [5.324, 6.935, 20.899], [8.539, 4.185, 20.071], [8.845, 1.425, 23.038], [0.091, 5.56, 22.75], [8.684, 5.838, 10.636], [8.728, 0.651, 16.72], [2.436, 4.54, 15.128], [5.556, 0.706, 10.532], [7.472, 4.943, 15.424], [1.42, 3.372, 11.803], [1.308, 0.092, 16.264], [3.655, 4.429, 18.712], [0.067, 2.937, 20.201], [4.331, 4.22, 15.906], [2.061, 2.3, 15.247], [0.344, 9.732, 18.789], [8.76, 9.402, 20.493], [5.636, 1.057, 13.79], [9.678, 8.768, 16.746], [3.964, 0.429, 15.796], [3.886, 8.284, 15.871]]}, "structure_after_r2SCAN": {"cell_angstrom": [10.5, 10.5, 30.0], "elements": "O O O O O O Si O O O O O Si Si O O Si O O Si O O Si Si O O O Si O Si Si O O O O O Si O O O Si O O Si Si Si O Si Si Si Si Si O O Si Si O O O O O Si O O Si O O O O O O O Hf O Hf Hf O Hf Hf Hf O Hf O O O O O O O Hf Hf O Hf Hf O O O O Hf O O O Hf O O O O Hf O O O O O Hf O O O Hf Hf Hf O Hf O O O Hf Hf O O O O O O O O O O Hf Hf O O O Hf O Ba O Tb O Ba Ba O O Tb O O O O Ba Ba O Ba", "tags": "11011101000011110100001111110101011001101010001011111001111110011000000121112121222212212121211121221121211211122111211112222122112212222121112211111111111111111", "positions_angstrom": [[7.519, 2.389, 9.269], [2.414, 8.166, 11.693], [5.738, 10.232, 6.548], [6.143, 5.625, 12.917], [3.834, 5.761, 14.074], [4.767, 2.581, 9.956], [6.43, 6.566, 7.776], [10.432, 7.555, 12.162], [1.25, 0.537, 7.661], [0.655, 1.933, 5.541], [3.642, 8.702, 6.986], [6.142, 5.999, 9.298], [6.29, 2.014, 10.321], [4.992, 6.681, 10.323], [10.026, 1.425, 9.369], [6.01, 8.16, 14.017], [0.728, 7.141, 8.177], [2.236, 1.909, 9.693], [9.621, 7.134, 5.63], [8.644, 1.46, 8.515], [10.139, 5.967, 7.935], [3.02, 0.403, 5.868], [4.547, 5.107, 12.769], [10.172, 0.278, 13.14], [8.037, 7.363, 12.531], [9.124, 1.062, 12.156], [9.551, 6.986, 14.698], [1.419, 4.491, 17.005], [0.461, 9.756, 5.435], [6.426, 7.263, 12.804], [0.999, 1.764, 8.698], [4.221, 5.594, 11.218], [2.16, 6.698, 7.525], [0.801, 7.368, 9.757], [9.35, 3.715, 12.223], [4.944, 6.432, 7.062], [1.363, 0.512, 6.045], [6.936, 2.541, 11.703], [9.381, 9.44, 13.653], [7.773, 0.113, 8.289], [4.075, 1.027, 9.909], [8.379, 9.39, 6.119], [8.077, 8.773, 18.614], [7.14, 9.61, 7.176], [4.124, 10.233, 6.926], [3.674, 7.267, 7.697], [3.292, 9.864, 13.531], [10.28, 2.947, 6.526], [1.246, 7.084, 11.324], [9.386, 7.825, 13.375], [2.493, 9.739, 12.118], [8.357, 2.48, 12.562], [1.318, 3.429, 15.794], [0.056, 8.493, 7.582], [9.87, 8.713, 6.129], [3.054, -0.122, 15.091], [0.991, -0.13, 12.243], [1.334, 5.52, 11.484], [4.076, 3.561, 12.879], [7.285, 1.03, 16.464], [7.871, 2.408, 14.067], [9.252, 5.818, 6.578], [8.962, 2.128, 7.064], [5.78, 7.662, 11.337], [8.749, 1.142, 17.163], [9.746, 4.379, 5.934], [3.961, 7.389, 9.292], [6.796, 8.162, 7.839], [7.65, 5.815, 6.984], [4.055, 0.388, 8.419], [0.745, 3.134, 7.841], [3.307, 0.139, 11.063], [6.723, 5.98, 22.995], [10.138, 0.999, 20.893], [6.722, -0.456, 19.222], [10.255, 5.174, 19.189], [6.722, 2.096, 24.468], [6.651, 5.037, 19.132], [4.972, 3.392, 24.098], [3.315, -0.334, 18.964], [3.223, 2.097, 24.471], [8.474, 8.644, 24.096], [1.473, -0.386, 22.71], [8.473, 2.143, 22.514], [9.702, 2.426, 16.92], [6.725, 7.349, 24.466], [6.722, 9.789, 24.52], [1.504, 3.832, 18.515], [4.971, 2.142, 22.514], [3.282, 5.042, 19.177], [4.973, 8.643, 24.096], [8.464, 6.085, 18.888], [8.47, 3.393, 24.098], [11.41, 1.286, 16.225], [5.043, 8.997, 18.735], [3.375, 6.27, 20.829], [4.973, -0.385, 22.707], [8.171, 1.135, 18.717], [10.221, 5.979, 22.996], [1.476, 7.393, 22.51], [1.971, 1.068, 18.128], [10.137, 6.172, 20.899], [1.473, 8.64, 24.097], [1.527, 6.234, 19.125], [4.974, 4.865, 22.709], [7.286, 4.023, 17.468], [6.695, 0.931, 20.855], [3.222, 5.979, 22.994], [5.193, 1.115, 18.688], [3.325, 8.875, 20.677], [6.72, 8.781, 20.771], [10.223, 7.348, 24.467], [10.222, 9.79, 24.525], [8.511, 2.096, 20.499], [3.255, 3.554, 20.515], [2.914, 5.16, 16.903], [1.474, 2.14, 22.516], [8.507, 7.67, 20.341], [1.554, 7.822, 20.372], [4.926, 2.36, 20.385], [10.659, 1.287, 14.278], [6.724, 0.73, 22.996], [4.974, 7.392, 22.512], [3.222, 4.538, 24.522], [6.722, 4.539, 24.523], [6.057, 2.465, 17.302], [3.223, 0.729, 22.998], [10.224, 2.098, 24.471], [10.582, 5.387, 17.078], [6.819, 3.444, 20.337], [10.219, 4.539, 24.524], [8.471, 4.865, 22.709], [5.001, 6.269, 18.78], [8.476, 7.394, 22.511], [3.222, 7.347, 24.465], [8.475, -0.383, 22.708], [3.224, 9.788, 24.524], [4.979, 7.654, 20.424], [1.472, 3.393, 24.1], [3.334, 0.949, 20.648], [6.679, 6.234, 20.827], [9.86, 3.45, 19.994], [10.225, 0.73, 22.999], [1.47, 4.865, 22.71], [8.92, 5.558, 10.696], [9.808, 0.018, 16.76], [3.449, 3.688, 15.008], [5.707, 0.502, 10.405], [8.844, 4.419, 15.265], [1.569, 3.06, 11.93], [1.66, -0.669, 15.713], [4.93, 3.708, 18.657], [1.405, 2.161, 20.124], [5.253, 2.835, 15.641], [2.801, 1.492, 15.076], [2.014, 8.764, 18.554], [10.254, 8.613, 20.248], [6.17, 0.441, 14.069], [10.367, 8.153, 17.007], [4.364, -0.516, 15.925], [4.533, 7.446, 16.075]]}, "notes_on_the_results": {"known_limit": "Where our DFT code holds a lanthanide's 4f shell in the core, it uses pslibrary's PAW files with an added f projector. That projector was set by agreement with VASP, so a repeat in VASP isn't wholly independent. "}, "run_times": ["melt and quench of 2 cells with the learned potential PET-MAD, 64 runs (161 atoms): 2,252 to 5,806 s each on 4 vCPUs (AMD EPYC, Intel Xeon).", "r²SCAN relaxation in our DFT code, 127 runs (161 atoms): 147 to 1,047 s each on 16 vCPUs (AMD EPYC, Intel Xeon).", "HSE06 single point in our DFT code, 4 runs (161 atoms): 501 to 868 s each on 16 vCPUs (AMD EPYC, Intel Xeon)."]}